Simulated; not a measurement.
{"formula": "CuF2", "space_group": "P2_1/c", "property": "refractive index and optical absorption", "method": {"name": "r²SCAN by independent particles, moved to HSE06's gap, without excitons, local fields, phonons or spin–orbit coupling", "program": "dft", "known_error": "We have no test on magnets, and in our tests on 54 other crystals with direct gaps over 1.2 eV, it missed the refractive index measured below the gap by 3% on average."}, "notes": ["The onsets share the error of HSE06's gap. In our tests on 44 magnetic insulators of 3d metals, HSE06 missed the measured gap, mostly an edge of absorption, by 0.7 eV on average, and was usually too wide.", "The remaining notes are on the crystal's structure and ground state.", "r²SCAN can choose the wrong magnetic order, or give one to a crystal that really has none."], "caution": "Some of these results are doubtful; see the notes after them.", "values": {"refractive_index_at_long_wavelengths": 1.62, "electronic_permittivity": 2.62, "refractive_index_at_589_nm": 1.64, "refractive_index_at_589_nm_by_polarisation": {"perpendicular to the bc plane": 1.57, "along b": 1.67, "along c": 1.7}, "birefringence_at_long_wavelengths": 0.115, "birefringence_at_589_nm": 0.125, "abbe_number": 32, "onset_of_direct_absorption_at_1_per_μm_eV": 4.88, "onset_above_band_gap_eV": 0.18, "onset_of_direct_absorption_at_10_per_μm_eV": 4.9, "direct_absorption_at_589_nm_per_μm": 0, "efficiency_of_an_ideal_solar_cell_0.5_μm_thick_by_direct_absorption_percent": 0.0}, "structure": {"cell": {"a": 3.331, "b": 4.528, "c": 5.303, "beta": 120.58}, "sites": [["Cu", "2a", 0, 0, 0], ["F", "4e", 0.2483, 0.1993, 0.7904]], "relaxed_in": "r²SCAN", "starting_structure": "a measured one from the Crystallography Open Database"}, "ground_state": {"method": "r²SCAN", "program": "dft", "energy_above_hull_meV_per_atom": 0, "magnetic_order": "antiferromagnetic"}, "notes_on_the_results": {"notes": ["Every transition is moved up by 3.32 eV, which makes the least direct gap 4.88 eV, as in HSE06. The band gap in HSE06 is 4.70 eV, and without phonons nothing is absorbed between the two.", "The transition across r²SCAN's least direct gap is weak: its Kane energy 2|p|²/m is 0.04 eV, as a mean over polarisations. No transition at that point up to 3.0 eV higher has a mean Kane energy of 1 eV. But absorption is strong just above that gap, so the transition across the least direct gap doesn't describe the edge.", "The polarisations' onsets lie close together: their spread, from where one reaches 1 per μm to where all do, is 0.02 eV.", "Up to 12 eV, the mean ε₂, smoothed, has peaks of 2.1 at 5.0 eV, 2.5 at 6.3 eV, 2.5 at 6.7 eV and 1.9 at 9.4 eV.", "The shift exceeds the gap that it corrects, so the strength of the absorption near the edge is uncertain. Where that absorption is strong, the index is uncertain too, even at long wavelengths. In a magnet one shift for all transitions is crude, and those within an ion's own shell, which colour many such crystals, are missing.", "The remaining notes are on the crystal's structure and ground state.", "Only estimates put some other structures of this formula higher, so one may still be lower. They rest partly on a stored DFT result in the DFT code's r²SCAN, and partly on a structure that a learned potential relaxed, and DFT didn't.", "Without a U, the gap in r²SCAN of a compound with moments on an open d shell can be several times too narrow."]}, "run_times": {"this_property": ["HSE06 single point with band energies (12 atoms, 75 k-points, bands at 4 k-points, spin-polarised): 4.3 min on 16 vCPUs (Intel Xeon).", "r²SCAN single point with independent-particle optics, 2 runs (12 atoms, 294 k-points, spin-polarised): 50 s (1 k-point for the optics, 17 empty bands) and 4.4 min (33 empty bands) on 16 vCPUs (Intel Xeon).", "Together these used 2.5 vCPU-hours."]}}